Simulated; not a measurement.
{"formula": "K2Cr2GeSe6", "space_group": "C2/m", "property": "Bader charges", "method": {"name": "r²SCAN+rVV10, with Bader's analysis of the density", "program": "our DFT code", "known_error": "In our tests on over 100 crystals, our DFT code's and VASP's mean charges of an element differed by 0.01 e in the median, and by about 0.3 e at most, in perchlorates, where our DFT code's match a calculation with all the electrons."}, "notes": ["A Bader charge is not an oxidation state: in a salt it's usually smaller, and in an alloy it also counts how the atoms share the space.", "Our own script averages the atoms' charges, and gives any maximum of the density on a bond between two like atoms of a non-metal or metalloid to those atoms.", "The remaining notes are on the crystal's structure and ground state.", "Without a U, the gap in r²SCAN+rVV10 of a compound with moments on an open d shell can be several times too narrow.", "r²SCAN+rVV10 can choose the wrong magnetic order, or give one to a crystal that really has none."], "structure": {"cell": {"a": 6.422, "b": 11.116, "c": 7.963, "beta": 105.42}, "sites": [["K", "4g", 0, 0.1674, 0], ["Cr", "4h", 0, 0.3326, 0.5], ["Ge", "2c", 0, 0, 0.5], ["Se", "4i", 0.2744, 0, 0.3182], ["Se", "8j", 0.2291, 0.1671, 0.6806]], "relaxed_in": "r²SCAN+rVV10", "starting_structure": "a calculated one from the Alexandria database"}, "values": {"mean_charges_e": {"K": 0.8, "Cr": 1.28, "Ge": 1.08, "Se": -0.87}, "mean_basin_volumes_Å3": {"K": 22.0, "Cr": 10.7, "Ge": 13.0, "Se": 31.8}}, "ground_state": {"method": "r²SCAN+rVV10", "program": "our DFT code", "energy_above_hull_meV_per_atom": 39, "magnetic_order": "antiferromagnetic"}, "run_times": {"this_property": ["Our DFT code, r²SCAN+rVV10 single point with Bader charges (22 atoms, 80 k-points, spin-polarised): 93 s on 16 vCPUs (Intel Xeon)."]}}